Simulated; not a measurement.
{"formula": "La2Rh2Zn15", "space_group": "R-3m", "property": "orbital make-up of the electronic states", "method": {"name": "r²SCAN, with Löwdin's projections of the states", "program": "our DFT code", "known_error": "In our tests on 61 crystals, our DFT code and VASP agreed within 0.05 eV on a centre and 1 point on a share nine times in ten, but another choice of orbitals often changes a share by 10 to 60% of itself, and typically moves a centre by 0.1 eV, or by 0.3 for an early metal's d and 0.7 for a metal's p."}, "notes": ["Our DFT code projects the states on free atoms' orbitals, made orthogonal by Löwdin's method, and our own script averages over energy, so counts and shares are approximate.", "A shell's centre is the mean energy of the middle 80% of its filled states, over all its element's atoms, and its marks are the means around their 10% and 90% points. Its count includes its share of the bonds, so a formally empty shell has one too.", "In our tests against measurement (in arXiv:1505.05245 and arXiv:2007.11150), r²SCAN put the d states of Zn and Cd 1.6 to 3.2 eV too high.", "Energies are from the Fermi level, and states are counted down to −12 eV, or −17 for La 5d and Zn 3d. A shell may have gaps between its marks, so its centre is a mean and needn't be a level. Weight in a distant band can pull a mark far out, and the centre too.", "Densities of states are of both spins, and are converged to about 5%, except beside narrow peaks and in dips. Those at the Fermi level are averaged over about 0.1 eV, so beside a steep edge they take in its tail.", "The d shell of La is wide enough to take in part of the neighbours' states, so its weight in the filled states and at the Fermi level can be too high.", "The f shell of La is empty in the free atom, so its count is mixed in from other states, and its weight in the filled states and at the Fermi level depends much on the projection."], "caution": "Some of these results are doubtful; see the notes after them.", "structure": {"cell": {"a": 9.051, "c": 12.984}, "sites": [["La", "6c", 0, 0, 0.3355], ["Rh", "6c", 0, 0, 0.1106], ["Zn", "9d", 0.5, 0, 0.5], ["Zn", "18f", 0.2773, 0, 0], ["Zn", "18h", 0.1659, 0.8341, 0.1795]], "relaxed_in": "r²SCAN", "starting_structure": "a calculated one from the Alexandria database"}, "values": {"filled_shells": {"La 5d": {"electrons_per_atom": 3.0, "centre_eV": -2.18, "lower_mark_eV": -6.6, "upper_mark_eV": -0.4}, "La 4f": {"electrons_per_atom": 0.2, "centre_eV": -1.58, "lower_mark_eV": -5.4, "upper_mark_eV": -0.2}, "Rh 4d": {"electrons_per_atom": 8.7, "centre_eV": -2.18, "lower_mark_eV": -4.3, "upper_mark_eV": -0.9}, "Zn 3d": {"electrons_per_atom": 10.0, "centre_eV": -7.57, "lower_mark_eV": -8.3, "upper_mark_eV": -7.0}}, "states_at_the_fermi_level_per_eV_per_atom": 0.35, "mean_states_per_eV_per_atom_in_ranges_from_the_fermi_level": {"−1.5 to 0 eV": 0.5, "−0.3 to 0 eV": 0.34, "0 to 0.3 eV": 0.4, "0 to 1.5 eV": 0.31}, "shares_at_the_fermi_level_percent": {"La 5d": 25, "Rh 4d": 18, "La 4f": 3, "Zn 3d": 2, "the rest": 52}, "states_at_the_fermi_level_per_eV_per_atom_of_its_element": {"La 5d": 0.85, "La 4f": 0.087, "Rh 4d": 0.62, "Zn 3d": 0.009}}, "ground_state": {"method": "r²SCAN", "program": "our DFT code", "energy_above_hull_meV_per_atom": 28, "magnetic_order": "none"}, "notes_on_the_results": {"notes": ["Within 1.5 eV of the Fermi level the density of states, per eV and atom and averaged over about 0.1 eV, is highest (0.79) at −1.20 eV. Within 1.5 eV of the Fermi level it is lowest (0.23) at +0.60 eV.", "The rest of the states lies in shells that aren't named, such as most elements' outer s, or in no orbital, as between the atoms. At the Fermi level it is so large that the named shells are a poor description. Most metals' empty p shells aren't projected on, so their neighbours' counts and shares take in part of that weight."]}, "run_times": {"this_property": ["Our DFT code, r²SCAN single point with density of states (19 atoms, 6×6×6 k-mesh, 10×10×10 k-mesh for the density of states): 42 s on 16 vCPUs (AMD EPYC)."]}}